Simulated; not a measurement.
{"formula": "Eu3Au", "space_group": "Pnma", "property": "orbital make-up of the electronic states", "method": {"name": "r²SCAN, with Löwdin's projections of the states", "program": "our DFT code", "known_error": "In our tests on 61 crystals, our DFT code and VASP agreed within 0.05 eV on a centre and 1 point on a share nine times in ten, but another choice of orbitals often changes a share by 10 to 60% of itself, and typically moves a centre by 0.1 eV, or by 0.3 for an early metal's d and 0.7 for a metal's p."}, "notes": ["Our DFT code projects the states on free atoms' orbitals, made orthogonal by Löwdin's method, and our own script averages over energy, so counts and shares are approximate.", "A shell's centre is the mean energy of the middle 80% of its filled states, over all its element's atoms, and its marks are the means around their 10% and 90% points. Its count includes its share of the bonds, so a formally empty shell has one too.", "Energies are from the Fermi level, and states are counted down to −12 eV, or −17 for Eu 5d. A shell may have gaps between its marks, so its centre is a mean and needn't be a level. Weight in a distant band can pull a mark far out, and the centre too.", "Densities of states are of both spins, and are converged to about 5%, except beside narrow peaks and in dips. Those at the Fermi level are averaged over about 0.1 eV, so beside a steep edge they take in its tail.", "The rest of the states lies in shells that aren't named, such as most elements' outer s, or in no orbital, as between the atoms. Most metals' empty p shells aren't projected on, so their neighbours' counts and shares take in part of that weight.", "The d shell of Eu is wide enough to take in part of the neighbours' states, so its weight in the filled states and at the Fermi level can be too high.", "These states are calculated without spin–orbit coupling, which would split Au 5d and Eu 4f.", "The remaining notes are on the crystal's structure and ground state.", "r²SCAN puts Eu's filled 4f levels too high, which narrows the gap of a compound of divalent Eu or closes it, and its volume can be 5% too small.", "r²SCAN can choose the wrong magnetic order in a metal."], "structure": {"cell": {"a": 7.786, "b": 10.22, "c": 6.909}, "sites": [["Eu", "4c", 0.0261, 0.25, 0.1402], ["Eu", "8d", 0.1755, 0.06, 0.6662], ["Au", "4c", 0.3796, 0.25, 0.9391]], "relaxed_in": "r²SCAN", "starting_structure": "a calculated one from the Materials Project"}, "values": {"filled_shells": {"Eu 5d": {"electrons_per_atom": 1.5, "centre_eV": -1.54, "lower_mark_eV": -4.8, "upper_mark_eV": -0.2}, "Eu 4f": {"electrons_per_atom": 6.9, "centre_eV": -0.53, "lower_mark_eV": -0.7, "upper_mark_eV": -0.4}, "Au 5d": {"electrons_per_atom": 9.6, "centre_eV": -4.93, "lower_mark_eV": -5.1, "upper_mark_eV": -4.8}}, "states_at_the_fermi_level_per_eV_per_atom": 1.05, "mean_states_per_eV_per_atom_in_ranges_from_the_fermi_level": {"−1.5 to 0 eV": 4.1, "−0.3 to 0 eV": 1.08, "0 to 0.3 eV": 0.95, "0 to 1.5 eV": 1.07}, "shares_at_the_fermi_level_percent": {"Eu 5d": 63, "Eu 4f": 20, "Au 5d": 1, "the rest": 15}, "states_at_the_fermi_level_per_eV_per_atom_of_its_element": {"Eu 5d": 0.89, "Eu 4f": 0.28, "Au 5d": 0.058}}, "ground_state": {"method": "r²SCAN", "program": "our DFT code", "energy_above_hull_meV_per_atom": 0, "magnetic_order": "ferromagnetic"}, "notes_on_the_results": {"notes": ["Within 1.5 eV of the Fermi level the density of states, per eV and atom and averaged over about 0.1 eV, is highest (17.92) at −0.55 eV. It stays above half of that from −0.68 to −0.38 eV. Within 1.5 eV of the Fermi level it is lowest (0.27) at the lower end of that range."]}, "run_times": {"this_property": ["Our DFT code, r²SCAN single point with density of states (16 atoms, 100 k-points, 630-point k-mesh for the density of states, spin-polarised): 4.2 min on 16 vCPUs (AMD EPYC)."]}}